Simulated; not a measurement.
{"formula": "Cs2RbMn3Cl9", "space_group": "R-3m", "property": "magnetic ordering temperature, exchange couplings and magnons", "method": {"name": "r²SCAN+U+rVV10 (U = 1.7 eV on Mn) fit to collinear orders' energies, with a classical Monte Carlo", "program": "The DFT code and UppASD 6.0.2", "known_error": "On oxides and fluorides with a U it was mostly too low, and came within a quarter of the measured ordering temperature for 7 of 9 in our first test but only 1 of 11 in a second, where it gave 0.1 to 2 times the measured one, and it was far too high for a ferromagnetic iodide."}, "notes": ["The couplings are from the energies of collinear orders, with the relaxed crystal held. 13 runs were made, in cells of up to 30 atoms. The k-meshes have 12 to 25 points.", "The magnons are from linear spin-wave theory without anisotropy.", "The Curie–Weiss temperature is much rougher than an ordering temperature, and can have the wrong sign where couplings compete.", "A coupling's neighbours are the number of such pairs that an atom of its first site has, on average.", "With the same couplings, quantum spins S would have mean-field and Curie–Weiss temperatures (S + 1)/S times as large as these classical ones.", "With a U the couplings and magnons may still be too strong. Classical spins order too low, which can hide that in the temperature.", "An element's sites are numbered as they come in the structure.", "The remaining notes are on the crystal's structure and ground state.", "In our tests on five chlorides and bromides, the gap in r²SCAN with a U was up to 1.5 eV too narrow.", "r²SCAN+U+rVV10 can choose the wrong magnetic order, or give one to a crystal that really has none."], "values": {"neel_temperature_K": 63, "mean_field_temperature_K": 121, "curie_weiss_temperature_K": -130, "model_keeps_the_order": true, "magnon_bandwidth_meV": 13, "fastest_magnon_speed_km_per_s": 5.3, "slowest_magnon_speed_km_per_s": 3.4, "mean_spins_with_what_they_induce_μB": {"Mn1": 5.0, "Mn2": 5.0}, "chief_couplings": [{"pair": "Mn1–Mn2", "distance_Å": 3.12, "neighbours": 2, "spins": "opposed", "J_meV": -12.6}, {"pair": "Mn1–Mn2", "distance_Å": 7.22, "neighbours": 6, "spins": "parallel", "J_meV": -0.1}, {"pair": "Mn2–Mn2", "distance_Å": 5.0, "neighbours": 3, "spins": "opposed", "J_meV": -7.7}, {"pair": "Mn2–Mn2", "distance_Å": 7.18, "neighbours": 6, "spins": "parallel", "J_meV": -0.23}]}, "structure": {"cell": {"a": 7.182, "c": 27.098}, "sites": [["Cs", "6c", 0, 0, 0.22], ["Rb", "3a", 0, 0, 0], ["Mn", "3b", 0, 0, 0.5], ["Mn", "6c", 0, 0, 0.3849], ["Cl", "9e", 0.5, 0, 0], ["Cl", "18h", 0.1612, 0.8388, 0.5572]], "relaxed_in": "r²SCAN+U+rVV10 (U = 1.7 eV on Mn)", "starting_structure": "a calculated one, made by putting other elements into a structure from the Materials Project or the Crystallography Open Database and relaxing it with the learned potential PET-OMat"}, "ground_state": {"method": "r²SCAN+U+rVV10", "program": "dft", "energy_above_hull_meV_per_atom": 2, "magnetic_order": "antiferromagnetic"}, "notes_on_the_results": {"notes": ["They are fitted to E = −Σ J e·e over pairs of unit vectors, so a positive J favours parallel spins. There are 6 couplings, out to 7.2 Å, which take in those of longer bonds. Of the couplings, 2 are too small to tell from none, and taken as none. The fit misses the energies by 0.12 meV per spin, where those energies span 32 meV per spin.", "All of one atom's couplings add up to: Mn1 +24.7, Mn2 +34.0 meV. In such a sum each counts as positive where it favours this order. In the model, parallel spins lie 32 meV per spin above this order, with the structure held.", "In the model this order is stable against every small turn, so no spiral, canting or other order lies lower."]}, "run_times": {"this_property": ["r²SCAN+U+rVV10 single point, 10 runs (30 atoms, spin-polarised): from 9 s (16 k-points) to 31 s (12 k-points) on 16 vCPUs (Intel Xeon), summing to 2.4 min.", "r²SCAN+U+rVV10 single point, 3 runs (15 atoms, 25 k-points, spin-polarised): 17 to 19 s each on 4 vCPUs (Intel Xeon), summing to 55 s.", "UppASD, classical Heisenberg Monte Carlo temperature scan with the model's ground state and spin waves (6 spins and 34 couplings per cell, supercells of some thousands of spins): 15 s on 16 vCPUs (Intel Xeon).", "Together these used 47 vCPU-minutes."]}}